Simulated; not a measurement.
{"material": "amorphous Zn₇₁Ga₁₅In₁₄ oxide", "nominal_atomic_percent": {"Ga": 6.99, "In": 6.53, "O": 53.38, "Zn": 33.1}, "how_its_cells_were_made": "The learned potential PET-MAD-S 1.6 cooled 6 melts of about 103 atoms (starting temperature 2400 to 2600 K) at 54 to 160 K/ps, with its pressure corrected to DFT's, to 45% of their starting temperature, and then to 300 K in a few ps. VASP, in r²SCAN+rVV10 without spin, then relaxed each glass's atoms and volume at 0 K. Springs kept the hot anions from pairing. So fast a quench leaves more disorder than a real glass has, and the composition may really crystallise or unmix.", "cells": 6, "density": {"method": "The volume that VASP's r²SCAN+rVV10 gave after the learned potential's quench.", "known_error": "It was 4% from the measured density (root mean square) in 45 oxide glasses and dense films.", "g_per_cm3": 5.7}, "thermal_conductivity": {"method": "Calculated by the harmonic theory of Allen and Feldman, in r²SCAN+rVV10 without spin, by our plane-wave PAW DFT code. That relaxed each cell's atoms again at its volume, to 0.003 eV/Å, and found its force constants by perturbation theory, at 500 eV and Γ. They were interpolated to 4×4×4 wavevectors, with the long-ranged forces of the Born charges. A mode's diffusivity sums its couplings to the others by the heat flux, and we gave that sum's delta function a Gaussian's standard deviation of 0.9 to 0.96 meV, which is four spacings of the lower half of the modes. The modes have Bose–Einstein statistics, and the structure is frozen at every temperature. Anharmonicity, the long free paths of sound waves, any electrons' heat and a film's interfaces are left out.", "known_error": "It usually reads low, and it failed its check on films. For about 55 bulk oxide glasses at room temperature, it gave a median 0.8 of the measured value, and 0.65 to 1.1 for eight in ten. About a quarter of those were measured as diffusivities, which we multiplied by our own heat capacities. For 19 oxide and nitride films the median was 0.8 too, but that range was 0.5 to 1.6, and it predicted the changes between one laboratory's films no better than assuming none. In–Zn and In–Ga–Zn oxides read 0.45 to 0.75, and no oxide of Hf or Zr could be checked. Other temperatures are nearly unchecked, and the cold values can be much lower still, as Si₃N₄'s was at 100 K.", "numerical_tests": "In tests on three to fourteen oxide cells each, other k-points, a higher cutoff or HSE06 moved the value at 300 K by under 2%. Twice the atoms moved Al₂O₃'s by 2%, and SiO₂'s by −1 ± 8%. VASP's force constants, with our own sum, agreed within 3% in two cells.", "cautions": ["Some of these results are doubtful; see the notes after them."], "at_300_k_w_per_m_k": 0.76, "its_standard_error_over_the_cells": 0.009, "by_cell_at_300_k_w_per_m_k": {"1": 0.741, "2": 0.779, "3": 0.792, "4": 0.73, "5": 0.755, "6": 0.761}, "thermal_diffusivity_at_300_k_mm2_per_s": 0.286, "by_temperature_w_per_m_k": {"100 K": 0.465, "150 K": 0.589, "200 K": 0.669, "250 K": 0.723, "300 K": 0.76, "400 K": 0.804, "500 K": 0.827, "600 K": 0.841}, "notes_on_the_results": {"cautions": ["In cell 4, the Bragg reflections are near or over our limit for a glass, so there may be some crystalline order."]}}, "minimum_thermal_conductivity": {"method": "Cahill and Pohl's formula, for comparison, with the speeds of sound from Voigt's averages of VASP's r²SCAN+rVV10 elastic constants. For those a learned potential proposed how the ions follow a strain.", "known_error": "For about 75 oxides and nitrides, the value at 300 K was a median 1.0 times the measured one, and 0.7 to 1.6 for eight in ten. Such cells' Young's moduli average about a fifth under the measured ones, so the speeds are probably a tenth low.", "longitudinal_and_transverse_speeds_km_per_s": [5.03, 2.48], "at_300_k_w_per_m_k": 0.93, "at_high_temperature_w_per_m_k": 1.0}, "thermodynamics": {"method": "Our harmonic sums over the same r²SCAN+rVV10 modes of our DFT code, at constant volume.", "known_error": "They weren't checked against measurements. They leave out anharmonicity, expansion, the glass transition and the configurational entropy.", "heat_capacity_j_per_g_k": {"100 K": 0.221, "150 K": 0.312, "200 K": 0.381, "250 K": 0.43, "300 K": 0.466, "400 K": 0.51, "500 K": 0.534, "600 K": 0.549}, "vibrational_entropy_at_300_k_j_per_k_and_mole_of_atoms": 23.0, "zero_point_energy_mev_per_atom": 59.8}, "vibrations": {"method": "Our sums over the same harmonic r²SCAN+rVV10 modes and Allen–Feldman diffusivities of our DFT code, with the cells pooled. A participation ratio is 1 where all atoms share a mode's energy equally.", "known_error": "They weren't checked against measurements. In four cells of various glasses, VASP's wavenumbers agreed within about 5 cm⁻¹ (root mean square). So small a cell describes the lowest band poorly, and overstates a localised mode's participation ratio.", "columns": ["per cent of the modes", "their mean diffusivity in mm²/s", "per cent of the conductivity at 300 K", "their mean participation ratio at Γ", "per cent of the infrared intensity at Γ, by the Born charges of every cell"], "by_wavenumber_per_cm": {"0 to 50": [2.1, 0.773, 7.1, 0.19, 0.3], "50 to 100": [11.0, 0.421, 20.0, 0.32, 1.3], "100 to 150": [14.0, 0.38, 22.7, 0.36, 2.0], "150 to 200": [9.7, 0.353, 14.2, 0.39, 3.3], "200 to 250": [8.4, 0.279, 9.4, 0.38, 4.0], "250 to 300": [7.0, 0.172, 4.6, 0.32, 6.6], "300 to 350": [5.9, 0.158, 3.3, 0.24, 10.6], "350 to 400": [5.9, 0.168, 3.4, 0.21, 16.7], "400 to 450": [6.0, 0.192, 3.6, 0.22, 15.8], "450 to 500": [6.4, 0.197, 3.7, 0.22, 14.6], "500 to 550": [6.5, 0.195, 3.4, 0.22, 8.7], "550 to 600": [6.1, 0.168, 2.5, 0.19, 6.5], "600 to 650": [5.2, 0.135, 1.5, 0.14, 3.9], "650 to 700": [3.8, 0.089, 0.7, 0.08, 3.3], "700 to 750": [1.7, 0.037, 0.1, 0.04, 1.7], "750 to 800": [0.5, 0.014, 0.0, 0.03, 0.4], "800 to 850": [0.1, 0.014, 0.0, 0.01, 0.1]}}, "dielectric_response": {"method": "Perturbation theory in r²SCAN+rVV10 by our DFT code, on a shifted 2×2×2 mesh, with the ions' part from the harmonic modes at Γ. One soft mode can dominate that part in a cell, so these are medians over every cell.", "known_error": "These weren't themselves checked against measurements. In 356 oxide cells both constants were a median 2% above those of a method in VASP, whose static constant erred by about 25% against measured oxides. That one was 1.6 to 1.8 times too high for five of nine films with much La or Zr, and only 0.4 to 0.6 of the four highest measured constants, those of Nb₂O₅, SrTa₂O₆, LaLuO₃ and a bismuth borate.", "electronic_dielectric_constant": 4.19, "static_dielectric_constant": 13.6, "mean_born_charges_e": {"Ga": 2.82, "In": 3.13, "O": -2.05, "Zn": 2.09}}, "notes_on_the_results": {"remarks": ["1 of the 6 melts showed Bragg peaks at first, and ended amorphous only when cooled again, faster."]}, "run_times": ["r²SCAN+rVV10 relaxation, perturbation theory with a field and Allen–Feldman sums in our DFT code, 6 runs (101 to 103 atoms): 648 to 754 s each on 16 vCPUs (AMD EPYC)."]}